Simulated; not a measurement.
{"formula": "DyMoC2", "space_group": "Pnma", "property": "optical response and colour of a metal", "method": {"name": "r²SCAN", "program": "our DFT code", "known_error": "In our tests on 21 metals, its reflectance near 633 nm missed the measured one by 4 percentage points in the median, but by 19 to 28 in copper, TiN and AuAl₂, and in an earlier test by 38 in VN."}, "notes": ["The spectrum is that of independent particles, without local fields or spin–orbit coupling. The free electrons' damping isn't calculated, but taken as 0.1 eV. The transitions between bands are smeared by 0.1 eV, and their lifetimes, which would smooth peaks and dips, are left out.", "A reflectance is a flat surface's at normal incidence, and the colour is that of its mirror reflection in daylight. They and ε are means over polarisations. The film is free-standing and has that mean ε, and the sunlight is AM1.5G. The sphere is far smaller than the wavelength, and a value for a range is a mean over photon energy. The dip is the lowest clear local minimum from 390 to 750 nm, and its place is only rough.", "The 4f electrons of Dy are held in the core, so every transition from or to them is missing.", "The lowest plasmon is taken as the first energy at which ε₁ rises through zero with an ε₂ under 2, or under 5 if that zero is sharp. The strongest peak of energy loss can lie far higher. Over 8 eV ε₁ often grazes zero, so the plasmon can be many eV wide, and another zero could have counted. Its energy hasn't been tested against measurement.", "The remaining notes are on the crystal's structure and ground state.", "Dy is calculated as trivalent, with its 4f electrons held in the core, so their moment and levels are left out. Its PAW file is pslibrary's, regenerated with an added f projector that was set by agreement with VASP."], "structure": {"cell": {"a": 5.696, "b": 3.385, "c": 10.751}, "sites": [["Dy", "4c", 0.0872, 0.25, 0.1378], ["Mo", "4c", 0.401, 0.25, 0.8898], ["C", "4c", 0.1577, 0.25, 0.7527], ["C", "4c", 0.222, 0.25, 0.4828]], "relaxed_in": "r²SCAN", "starting_structure": "a calculated one from the Materials Project"}, "values": {"unscreened_plasma_energy_of_free_electrons_eV": 3.26, "least_unscreened_plasma_energy_over_polarisations_eV": 2.74, "polarisation_of_plasmon_and_onset": "along b", "lowest_plasmon_eV": 17.05, "interband_onset_eV": null, "reflectance_percent": {"450 nm": 48, "550 nm": 48, "633 nm": 50, "650 nm": 50}, "permittivity_at_633_nm": {"ε1": 3.9, "ε2": 19}, "dip_in_reflectance": {"wavelength_nm": 490, "reflectance_percent": 45}, "interband_ε2": {"0.5 eV": 54, "0.75 eV": 34, "1 eV": 19, "1.25 eV": 15, "1.5 eV": 21, "2 eV": 19, "3 eV": 14, "5 eV": 9.6}, "colour_CIELAB": {"L*": 75, "a*": 2, "b*": 1, "C*": 3}, "sunlight_absorbed_by_an_opaque_piece_percent": 49, "daylight_through_a_10_nm_film_percent": 26, "width_of_hyperbolic_range_eV": 0.0, "absorption_of_a_small_sphere_in_water_um2_per_um3": {"400 to 700 nm": 14, "700 to 1350 nm": 5.7}, "mean_interband_ε2_from_800_to_2500_nm": 25}, "ground_state": {"method": "r²SCAN", "program": "our DFT code", "energy_above_hull_meV_per_atom": 21, "magnetic_order_without_4f_moments": "none"}, "notes_on_the_results": {"notes": ["The free electrons' plasma energy is 3.26 eV (2.7 along a, 3.8 along b and 3.1 along c). The plasmon is given for light polarised along b, where the crystal conducts best. That polarisation's ε₁ first rises through zero at 1.07 eV, but with an ε₂ of 12 that is too damped to count as a plasmon. The lowest zero that is sharp, or has little loss, is the plasmon at 17.05 eV.", "Up to 8 eV, the mean ε₂ of the transitions between bands has a local peak of 24 at 1.6 eV. For light polarised along b, the ε₂ of the transitions between bands is already over 1 at 0.3 eV, the lowest energy that is looked at, so no onset is given. A clear window, in which it stays under 1 just above the plasmon, is looked for only where the plasmon lies under 5 eV.", "At 633 nm, depending on the polarisation, it reflects 47% along a, 47% along b and 55% along c, a contrast of 8 points.", "The absorption of a small sphere of it in water has no strong, clear peak between 0.5 and 5 eV, but rises to 44 μm² per μm³ by 5 eV. The sphere's plasmon needs ε₁ near −3.5 and a small ε₂.", "From 5.29 eV to 7.84 eV, ε₁ is negative for one polarisation and positive for another, and that is the widest of several such stretches. But to count as hyperbolic it has to be larger in size than ε₂ in both, and no such range is 0.05 eV wide. Within that stretch it comes nearest at 5.71 eV, where ε is −0.02 + 8.4i along a, 1.3 + 6.6i along b and −1.5 + 7.8i along c."]}, "run_times": {"this_property": ["Our DFT code, r²SCAN single point with independent-particle optics (16 atoms, 288 k-points, 106 empty bands): 36 min on 4 vCPUs (AMD EPYC)."]}}